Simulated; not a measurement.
{"formula": "Nb2Ni2Au", "space_group": "P4/mbm", "property": "Mössbauer parameters", "of": {"nucleus": "197Au"}, "method": {"name": "r²SCAN", "program": "dft", "known_error": "Those of linear gold(I) were 11 to 38% too small, and those of square-planar gold(III) up to 1.9 mm/s off, most of all where the measured one is near zero."}, "notes": ["Spin–orbit coupling is left out, which can move the gradients at and beside Au. In our tests it moved some heavy elements' by next to nothing, and Bi's in Bi₂Se₃ by over half.", "The line was fitted to shifts from −1.47 to +2.45 mm/s, so one outside that range may be further off."], "structure": {"cell": {"a": 6.757, "c": 3.238}, "sites": [["Nb", "4g", 0.1727, 0.6727, 0], ["Ni", "4h", 0.3742, 0.8742, 0.5], ["Au", "2b", 0, 0, 0.5]], "relaxed_in": "r²SCAN", "starting_structure": "a calculated one from the Alexandria database"}, "values": {"sites": {"Au": {"isomer_shift_mm_per_s": null, "quadrupole_splitting_mm_per_s": 2.34, "Vzz_1e21_V_per_m2": 22.1, "asymmetry": 0, "Vzz_axis": "along c"}}}, "ground_state": {"method": "r²SCAN", "program": "dft", "energy_above_hull_meV_per_atom": 52, "magnetic_order": "none"}, "notes_on_the_results": {"notes": ["The parameters are for atoms at rest. Velocities are for the γ ray of 77.3 keV. The splitting has the sign of eQVzz, for the ground level's tabulated quadrupole moment Q of +547 mb (Stone, IAEA, INDC(NDS)-0833, 2021).", "At Au the isomer shift comes out as +3.45 mm/s.", "By Löwdin's projections in the DFT code, Au's d orbitals hold 9.53 electrons, and dxy + dx²−y² − (dxz + dyz)/2 − dz² is −0.04, with z along the axis of Vzz. These counts move charge from anions to cations, so they compare only between sites with like neighbours, and to about 0.03 electron. A positive imbalance makes Vzz more positive, but uneven p orbitals, which aren't counted, often outweigh it.", "The isomer shift is against a source in Pt, from the density at the nucleus by a straight line that is fitted to the measured shifts of 12 sites. It misses those by nearly a fifth of their range, so the shift isn't given as a value."]}, "run_times": {"this_property": ["r²SCAN single point with electric field gradients (10 atoms, 2,592 k-points): 3.8 min on 4 vCPUs (Intel Xeon).", "r²SCAN single point with electric field gradients on a coarser k-mesh as a check (10 atoms, 1,274 k-points): 79 s on 4 vCPUs (Intel Xeon).", "r²SCAN single point (10 atoms, 576 k-points): 37 s on 4 vCPUs (AMD EPYC).", "Together these used 23 vCPU-minutes."]}}